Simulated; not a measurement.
{"material": "amorphous Co₃₄Fe₂₉B₂₄Ta₁₃", "nominal_atomic_percent": {"B": 24.0, "Co": 34.0, "Fe": 29.0, "Ta": 13.0}, "how_its_cells_were_made": "The learned potential PET-OMat-S 1.0 cooled 4 melts of about 100 atoms (starting temperature 3400 to 3800 K) at 93 to 100 K/ps, with its pressure corrected to DFT's, to 45% of their starting temperature, and then to 300 K in a few ps. VASP, in r²SCAN at one k-point, with collinear spin from a ferromagnetic start, then relaxed each glass's atoms and volume at 0 K. So fast a quench leaves more disorder than a real glass has, and the composition may really crystallise or unmix.", "cell": "Number 4 of 4. One cell's values scatter about the glass's.", "atoms_in_the_cell": {"B": 24, "Co": 35, "Fe": 29, "Ta": 13}, "structure": {"method": "A learned potential's quench, relaxed in r²SCAN by VASP.", "cubic_cell_side_angstrom": 10.257, "positions_angstrom": {"B": [[7.41, 9.22, 2.01], [6.89, 1.89, 2.97], [5.0, 9.8, 7.38], [3.88, 2.26, 7.69], [5.27, 0.69, 10.13], [7.14, 7.46, 9.51], [8.81, 3.42, 5.12], [9.68, 2.11, 1.24], [4.83, 2.33, 9.29], [1.56, 1.02, 8.76], [5.03, 6.88, 4.62], [8.38, 3.8, 9.5], [10.19, 0.12, 4.96], [0.38, 6.17, 8.28], [2.95, 1.72, 4.5], [8.36, 4.82, 3.97], [8.5, 5.23, 2.23], [10.22, 7.85, 2.44], [3.41, 5.29, 6.4], [7.54, 7.79, 2.92], [9.11, 0.96, 0.1], [7.98, 0.26, 7.55], [5.16, 5.79, 1.12], [2.87, 9.12, 5.5]], "Co": [[1.45, 5.13, 6.82], [4.96, 4.09, 10.2], [9.06, 6.71, 3.52], [7.45, 5.01, 5.86], [4.86, 2.12, 4.06], [0.19, 0.88, 2.84], [6.78, 8.9, 7.52], [4.15, 2.04, 1.06], [3.28, 8.84, 7.45], [3.53, 7.45, 0.95], [7.15, 5.02, 0.66], [4.17, 10.22, 3.9], [3.25, 8.11, 3.7], [4.86, 4.82, 4.95], [5.35, 2.84, 6.34], [1.62, 2.57, 7.44], [2.2, 5.37, 4.53], [9.65, 1.38, 6.62], [8.39, 7.22, 1.09], [0.88, 7.97, 7.44], [1.83, 0.01, 4.38], [5.17, 6.37, 6.8], [8.85, 5.73, 9.23], [8.27, 0.78, 1.98], [8.24, 1.9, 8.69], [1.72, 6.69, 2.65], [5.83, 0.36, 2.11], [9.09, 9.21, 6.33], [2.98, 7.13, 5.88], [7.26, 6.48, 7.76], [8.83, 9.22, 3.66], [10.07, 5.02, 5.09], [1.23, 2.97, 1.69], [7.6, 2.39, 6.49], [3.66, 0.57, 8.81]], "Fe": [[4.91, 8.68, 9.23], [6.04, 1.13, 8.09], [2.93, 3.59, 3.3], [1.23, 4.55, 9.24], [1.17, 0.83, 0.58], [3.71, 0.79, 6.21], [3.74, 4.24, 8.13], [6.63, 5.91, 3.12], [2.63, 1.23, 2.54], [8.78, 3.1, 2.81], [4.1, 6.06, 2.97], [3.85, 9.8, 1.13], [9.6, 4.29, 0.76], [9.92, 0.02, 8.69], [3.14, 3.31, 5.84], [4.93, 8.64, 5.68], [9.16, 8.06, 8.81], [0.43, 4.86, 2.82], [9.34, 6.65, 6.63], [2.66, 2.64, 9.64], [1.37, 0.05, 6.83], [6.05, 7.68, 1.12], [6.82, 3.3, 4.45], [5.3, 6.31, 9.36], [1.67, 9.06, 2.12], [9.73, 9.27, 0.94], [0.09, 2.45, 9.46], [5.59, 8.46, 3.3], [8.57, 1.32, 4.43]], "Ta": [[6.52, 4.08, 8.22], [0.78, 2.53, 4.76], [2.85, 6.59, 8.53], [7.3, 7.59, 5.28], [9.55, 3.97, 7.4], [6.93, 2.34, 0.47], [1.93, 9.08, 9.58], [6.44, 0.4, 5.44], [0.63, 6.77, 0.38], [5.41, 3.79, 2.35], [7.34, 9.78, 9.99], [0.68, 8.03, 4.81], [2.87, 4.92, 0.91]]}}, "density": {"method": "The volume that VASP's r²SCAN gave after the learned potential's quench.", "known_error": "Against 31 measured amorphous metals it was 3% high on average, and its root-mean-square error in a change was 9%.", "g_per_cm3": 9.68}}